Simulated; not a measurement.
{"formula": "LaSn3Se6", "space_group": "P2_1/m", "property": "orbital make-up of the electronic states", "method": {"name": "r²SCAN+rVV10, with Löwdin's projections of the states", "program": "our DFT code", "known_error": "In our tests on 61 crystals, our DFT code and VASP agreed within 0.05 eV on a centre and 1 point on a share nine times in ten, but another choice of orbitals often changes a share by 10 to 60% of itself, and typically moves a centre by 0.1 eV, or by 0.3 for an early metal's d and 0.7 for a metal's p."}, "notes": ["Our DFT code projects the states on free atoms' orbitals, made orthogonal by Löwdin's method, and our own script averages over energy, so counts and shares are approximate.", "A shell's centre is the mean energy of the middle 80% of its filled states, over all its element's atoms, and its marks are the means around their 10% and 90% points. Its count includes its share of the bonds, so a formally empty shell has one too.", "Energies are from the Fermi level, and states are counted down to −12 eV, or −17 for La 5d, Sn 5s, Sn 5p and Se 4p. A shell may have gaps between its marks, so its centre is a mean and needn't be a level. Weight in a distant band can pull a mark far out, and the centre too.", "Densities of states are of both spins, and are converged to about 5%, except beside narrow peaks and in dips. Those at the Fermi level are averaged over about 0.1 eV, so beside a steep edge they take in its tail.", "The rest of the states lies in shells that aren't named, such as most elements' outer s, or in no orbital, as between the atoms. Most metals' empty p shells aren't projected on, so their neighbours' counts and shares take in part of that weight.", "The d shell of La is wide enough to take in part of the neighbours' states, so its weight in the filled states and at the Fermi level can be too high.", "The f shell of La is empty in the free atom, so its count is mixed in from other states, and its weight in the filled states and at the Fermi level depends much on the projection.", "These states are calculated without spin–orbit coupling, which would split Se 4p and Sn 5p."], "structure": {"cell": {"a": 12.012, "b": 4.096, "c": 12.327, "beta": 117.2}, "sites": [["La", "2e", 0.2218, 0.25, 0.0698], ["Sn", "2e", 0.3675, 0.25, 0.4946], ["Sn", "2e", 0.6326, 0.25, 0.1635], ["Sn", "2e", 0.9414, 0.25, 0.7111], ["Se", "2e", 0.1284, 0.25, 0.4608], ["Se", "2e", 0.2106, 0.25, 0.7925], ["Se", "2e", 0.5556, 0.25, 0.331], ["Se", "2e", 0.5822, 0.25, 0.9326], ["Se", "2e", 0.7302, 0.25, 0.7305], ["Se", "2e", 0.9744, 0.25, 0.0984]], "relaxed_in": "r²SCAN+rVV10", "starting_structure": "a calculated one from the Alexandria database"}, "values": {"filled_shells": {"La 5d": {"electrons_per_atom": 1.8, "centre_eV": null, "lower_mark_eV": null, "upper_mark_eV": -1.4}, "La 4f": {"electrons_per_atom": 0.2, "centre_eV": -1.99, "lower_mark_eV": -3.8, "upper_mark_eV": -0.7}, "Sn 5s": {"electrons_per_atom": 1.6, "centre_eV": -6.77, "lower_mark_eV": -11.3, "upper_mark_eV": -1.1}, "Sn 5p": {"electrons_per_atom": 1.9, "centre_eV": null, "lower_mark_eV": null, "upper_mark_eV": -1.9}, "Se 4p": {"electrons_per_atom": 4.5, "centre_eV": -2.93, "lower_mark_eV": -5.8, "upper_mark_eV": -1.3}}, "states_at_the_fermi_level_per_eV_per_atom": 0.28, "mean_states_per_eV_per_atom_in_ranges_from_the_fermi_level": {"−1.5 to 0 eV": 0.32, "−0.3 to 0 eV": 0.31, "0 to 0.3 eV": 0.31, "0 to 1.5 eV": 0.2}, "shares_at_the_fermi_level_percent": {"Se 4p": 56, "Sn 5s": 26, "Sn 5p": 7, "La 5d": 4, "La 4f": 2, "the rest": 5}, "states_at_the_fermi_level_per_eV_per_atom_of_its_element": {"La 5d": 0.13, "La 4f": 0.054, "Sn 5s": 0.24, "Sn 5p": 0.07, "Se 4p": 0.26}}, "ground_state": {"method": "r²SCAN+rVV10", "program": "our DFT code", "energy_above_hull_meV_per_atom": 73, "magnetic_order": "none"}, "notes_on_the_results": {"notes": ["Part of La 5d lies far down, among the s bands, which pull its lower mark down to −11.9 eV, and can pull its centre too, which comes out at −3.69 eV, so neither is given as a value.", "Part of Sn 5p lies far down, among the s bands, which pull its lower mark down to −13.4 eV, and can pull its centre too, which comes out at −5.10 eV, so neither is given as a value.", "Within 1.5 eV of the Fermi level the density of states, per eV and atom and averaged over about 0.1 eV, is highest (0.71) at the lower end of that range. Unaveraged, it is under 0.002, as in a gap or a very light band, from about +1.28 to +1.48 eV."]}, "run_times": {"this_property": ["Our DFT code, r²SCAN+rVV10 single point with density of states (20 atoms, 144 k-points, 576-point k-mesh for the density of states): 2.9 min on 16 vCPUs (Intel Xeon)."]}}